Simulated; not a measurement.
{"formula": "VN", "space_group": "I4_1md", "property": "refractive index and optical absorption", "method": {"name": "r²SCAN by independent particles, moved to HSE06's gap, without excitons, local fields, phonons or spin–orbit coupling", "program": "dft", "known_error": "In our tests on 54 crystals with direct gaps over 1.2 eV, it missed the refractive index measured below the gap by 3% on average, while Abbe numbers were about a quarter too high, and absorption near the edge was often only half the measured."}, "notes": ["Coordinates of k are in the reciprocal axes of the conventional cell."], "caution": "Some of these results are doubtful; see the notes after them.", "structure": {"cell": {"a": 2.672, "c": 9.495}, "sites": [["V", "4a", 0, 0, 0], ["N", "4a", 0, 0, 0.4177]], "relaxed_in": "r²SCAN", "starting_structure": "a guess, made by putting other elements into a known structure and scaling its cell"}, "values": {"refractive_index_at_long_wavelengths": 5.44, "electronic_permittivity": 29.6, "refractive_index_at_589_nm": 3.97, "refractive_index_at_589_nm_by_polarisation": {"across c": 3.61, "along c": 4.78}, "birefringence_at_long_wavelengths": 0.744, "birefringence_at_589_nm": 1.166, "abbe_number": null, "onset_of_direct_absorption_at_1_per_μm_eV": 0.61, "onset_above_band_gap_eV": 0.22, "onset_of_direct_absorption_at_10_per_μm_eV": 1.2, "direct_absorption_at_589_nm_per_μm": 66, "efficiency_of_an_ideal_solar_cell_0.5_μm_thick_by_direct_absorption_percent": 8.4}, "ground_state": {"method": "r²SCAN", "program": "dft", "energy_above_hull_meV_per_atom": 26, "magnetic_order": "none"}, "notes_on_the_results": {"notes": ["Every transition is moved up by 0.41 eV, which makes the least direct gap 0.61 eV, as in HSE06. The band gap in HSE06 is 0.39 eV, and without phonons nothing is absorbed between the two.", "The transition across r²SCAN's least direct gap, at a point near k = (0.31, 0, 1), is weak: its Kane energy 2|p|²/m is 0.94 eV, as a mean over polarisations (1.4 across c and 0.00 along c). The first transition at that point whose mean Kane energy is 1 eV or more lies 0.65 eV higher.", "Some polarisation reaches 1 per μm at 0.61 eV, and at 0.88 eV all of them do, a spread of 0.27 eV. By axis, it is first reached at 0.61 eV across c and 0.88 eV along c.", "Up to 8 eV, the mean ε₂, smoothed, has peaks of 39 at 1.9 eV and 20 at 4.6 eV.", "Light of 589 nm lies above the direct gap, so the index there is the real part of a complex one, which we haven't tested and which can change fast with the wavelength. The mean index doesn't rise from 656 nm to 486, where it is 6.07 and 3.99, so it has no Abbe number.", "Sunlight (AM1.5G) offers 67.1 mA/cm² above the band gap of 0.39 eV, of which a film 500 nm thick on a mirror, with no reflection at its front, absorbs 61.9 by direct transitions. With only the radiative loss of a perfect absorber with that gap, a film's efficiency would be 8.4%. That is as uncertain as the absorption near the edge.", "The shift exceeds the gap that it corrects, so the strength of the absorption near the edge is uncertain.", "Spin–orbit coupling, which is left out, narrows the least direct gap by 0.06 eV, and may move the onsets by as much.", "The onsets share the error of HSE06's gap. In our tests on 27 semiconductors to which it gave under 1 eV, HSE06 missed the measured gap by 0.2 eV on average.", "The remaining notes are on the crystal's structure and ground state.", "The crystal lies 26 meV per atom above another structure of this formula, one from the Materials Project in space group P-6m2.", "In r²SCAN, a gap as narrow as this crystal's is often half the real one, or less."]}, "run_times": {"this_property": ["HSE06 single point with band energies, 3 runs (4 atoms, 512 k-points): from 12 s (bands at 9 k-points) to 13 s (bands at 5 k-points) on 16 vCPUs (AMD EPYC), summing to 37 s.", "HSE06 single point (4 atoms, 512 k-points): 9.2 min on 16 vCPUs (AMD EPYC).", "r²SCAN single point with independent-particle optics, 2 runs (4 atoms, 972 k-points): 7 s (1 k-point for the optics, 16 empty bands) and 4.7 min (20 empty bands) on 4 vCPUs (AMD EPYC).", "Together these used 2.9 vCPU-hours."]}}